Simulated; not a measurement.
{"formula": "HfNiP", "space_group": "P6_3/mmc", "property": "Bader charges", "method": {"name": "r²SCAN, with Bader's analysis of the density", "program": "our DFT code", "known_error": "In our tests on over 100 crystals, our DFT code's and VASP's mean charges of an element differed by 0.01 e in the median, and by about 0.3 e at most, in perchlorates, where our DFT code's match a calculation with all the electrons."}, "notes": ["A Bader charge is not an oxidation state: in a salt it's usually smaller, and in an alloy it also counts how the atoms share the space.", "Our own script averages the atoms' charges, and gives any maximum of the density on a bond between two like atoms of a non-metal or metalloid to those atoms.", "Electrons between the atoms, as in an electride, count as an atom's unless the density has a maximum there.", "The values leave out spin–orbit coupling."], "structure": {"cell": {"a": 3.708, "c": 14.448}, "sites": [["Hf", "2a", 0, 0, 0], ["Hf", "2b", 0, 0, 0.25], ["Ni", "4f", "1/3", "2/3", 0.1234], ["P", "4f", "1/3", "2/3", 0.6265]], "relaxed_in": "r²SCAN", "starting_structure": "a calculated one from the Alexandria database"}, "values": {"mean_charges_e": {"Hf": 1.8, "Ni": -0.64, "P": -1.16}, "mean_basin_volumes_Å3": {"Hf": 13.0, "Ni": 13.1, "P": 16.9}}, "ground_state": {"method": "r²SCAN", "program": "our DFT code", "energy_above_hull_meV_per_atom": 0, "magnetic_order": "none"}, "run_times": {"this_property": ["Our DFT code, r²SCAN single point with Bader charges (12 atoms, 676 k-points): 40 s on 4 vCPUs (Intel Xeon)."]}}